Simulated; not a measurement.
{"formula": "MgHg2Cd2Te5", "space_group": "I-4m2", "property": "dielectric response", "method": {"name": "r²SCAN perturbation theory for the field, and r²SCAN+rVV10 finite displacements for the vibrations, at 0 K", "program": "dft", "known_error": "In our tests against measurements, in r²SCAN, electronic permittivities of main-group and closed-shell compounds were typically 4% too high (65 crystals), and static ones under 20 were 4% off (85, mostly measured at room temperature)."}, "notes": ["In our tests on crystals that have gaps under 1.5 eV and no Pb or Bi, the electronic permittivity was up to 40% off.", "The indices and the reflectance, at normal incidence, hold well below the gap and above the vibrations, and the polarisability is by Clausius and Mossotti's relation. A single permittivity is a mean over directions, and the single index and the reflectance follow from the mean electronic permittivity. The principal indices are listed lowest first, and the birefringence is their spread.", "Tensors have x along a and y in the plane of a and b, and a Born tensor is that of the atom at its site's listed position, with a row for each direction of the field. An element's sites are numbered in the structure's order.", "The listed frequencies are harmonic, at Γ and transverse, with each degenerate set given once. Stability away from Γ wasn't calculated.", "The static permittivity is for a cell that keeps its shape, so it leaves out any part from a piezoelectric strain.", "The remaining notes are on the crystal's structure and ground state.", "The ground state's two gaps alone don't show whether spin–orbit coupling has inverted the bands.", "Without spin–orbit coupling, a narrow gap in r²SCAN+rVV10 of a compound of Sb, Te, Hg or Tl can be too wide as well as too narrow.", "With spin–orbit coupling a gap in r²SCAN+rVV10 is usually too narrow, unless the bands are inverted, so it needn't be nearer the real one than the gap without."], "caution": "Some of these results are doubtful; see the notes after them.", "values": {"static_permittivity": 13.3, "electronic_permittivity": 8.81, "ionic_permittivity": 4.52, "refractive_index": 2.97, "principal_refractive_indices": [2.873, 3.013, 3.013], "birefringence": 0.14, "reflectance_below_the_gap": 0.246, "electronic_polarisability_Å3_per_formula_unit": 59.3, "static_permittivity_tensor": [[14.0, 0, 0], [0, 14.0, 0], [0, 0, 12.0]], "electronic_permittivity_tensor": [[9.08, 0, 0], [0, 9.08, 0], [0, 0, 8.26]], "born_charges_e": [{"site": "Mg", "mean": 2.11, "tensor": [[1.84, 0, 0], [0, 1.84, 0], [0, 0, 2.66]]}, {"site": "Hg", "mean": 2.67, "tensor": [[2.86, 0, 0], [0, 2.99, 0], [0, 0, 2.16]]}, {"site": "Cd", "mean": 2.28, "tensor": [[2.35, 0, 0], [0, 2.11, 0], [0, 0, 2.38]]}, {"site": "Te1", "mean": -2.47, "tensor": [[-2.72, 0, 0], [0, -2.72, 0], [0, 0, -1.97]]}, {"site": "Te2", "mean": -2.35, "tensor": [[-2.33, 0, 0], [0, -2.05, 0], [0, 0, -2.67]]}, {"site": "Te3", "mean": -2.42, "tensor": [[-2.69, 0, 0], [0, -2.35, 0], [0, 0, -2.21]]}], "infrared_active_frequencies_cm-1": [16, 24, 29, 43, 59, 115, 118, 125, 128, 141, 144, 147, 243, 269], "permittivity_that_each_adds": [0.02, 0.54, 0.04, 0.07, 0.08, 1.76, 0.01, 0.72, 0.0, 0.27, 0.23, 0.28, 0.29, 0.21], "other_optical_frequencies_cm-1": [55, 91, 130, 157], "highest_polar_longitudinal_frequency_cm-1": 280}, "structure": {"cell": {"a": 4.606, "c": 32.434}, "sites": [["Mg", "2a", 0, 0, 0], ["Hg", "4e", 0, 0, 0.1997], ["Cd", "4e", 0, 0, 0.401], ["Te", "2c", 0, 0.5, 0.25], ["Te", "4f", 0, 0.5, 0.0484], ["Te", "4f", 0, 0.5, 0.6491]], "relaxed_in": "r²SCAN+rVV10", "starting_structure": "a calculated one, made by putting other elements into a structure from the Materials Project or the Crystallography Open Database and relaxing it with the learned potential PET-OMat"}, "ground_state": {"method": "r²SCAN+rVV10", "program": "dft", "energy_above_hull_meV_per_atom": 4, "magnetic_order": "none"}, "notes_on_the_results": {"notes": ["The least direct gap is only 0.66 eV in r²SCAN+rVV10, whose gaps are usually too narrow, so the electronic permittivity and the figures that grow with it may be too large. In our tests r²SCAN's ε∞ was 7% above measurement in GaAs, but 29% in Cu₂O, whose band edge has d states.", "Of the 4.52 that the ions add to the mean permittivity, 1.76 comes from the vibration at 115 cm⁻¹ (kinetic energy 67% Te and 30% Hg), 0.72 from that at 125 cm⁻¹ (65% Te and 27% Hg) and 0.54 from that at 24 cm⁻¹ (38% Hg, 37% Te and 23% Cd). The polar vibrations' mean frequency, weighted by what each adds and taken over inverse squares, is 59 cm⁻¹. That leaves out those under 24 cm⁻¹, which together add only 0.02.", "The lowest optical vibration's kinetic energy is 76% Hg and 23% Te, and the highest one's 92% Mg.", "The lowest frequency is too near zero to tell whether the crystal would distort, since for such a vibration a real one under 20 cm⁻¹ can't be told from an imaginary one.", "Spin–orbit coupling may invert the bands, and these values, which leave it out, could then be far off."]}, "run_times": {"this_property": ["r²SCAN+rVV10 finite-difference Γ-point phonons with their ground state (10 atoms, 128 k-points): 2.5 min on 16 vCPUs (AMD EPYC).", "r²SCAN DFPT permittivity and Born charges with their ground state (10 atoms, 128 k-points, further k-points of its own for the field's response): 2.3 min on 4 vCPUs (AMD EPYC 9R45).", "Together these used 50 vCPU-minutes."]}}